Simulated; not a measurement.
{"formula": "Ba2CuAsO", "space_group": "P2_1/m", "property": "lattice thermal conductivity", "of": {"temperature_K": 300}, "method": {"name": "the phonons' Boltzmann equation with three-phonon, four-phonon and isotope scattering, and wave-like tunnelling between branches, on forces from r²SCAN+rVV10", "program": "The DFT code, phono3py 4.13 and FourPhonon 1.3, with our own scripts for the force constants", "known_error": "In our test of r²SCAN near 300 K on 44 crystals that are bonded in three dimensions, it lay typically 13% above single crystals' measured values and 50% above polycrystals', and one in ten was off by a factor of 2."}, "notes": ["The crystal is taken as perfectly ordered, and any mixing of its elements on one kind of site, as in a solid solution, would usually lower the conductivity, and greatly if their masses differ widely.", "The conductivity is a mean over directions, for the perfect lattice as it is at 0 K, whether or not that survives to this temperature.", "The force constants were fitted to the forces in 142 randomly displaced supercells, with Born charges found by perturbation theory with r²SCAN.", "The strongest bonds set the cubic forces' share, which says little of a loosely held atom.", "The carriers' medians are weighted by the heat that each mode carries, and that of the free path needn't be the product of the other two. These medians follow whichever modes still carry the heat, so more scattering can raise them.", "Branches are counted from the lowest at each wavevector.", "The phonons' mesh has 945 wavevectors, and a listed mode's share of the heat is that of all its equivalent wavevectors together. The modes nearest Γ also stand for the longer waves that the mesh misses, so their shares, and those of the lowest frequencies, depend on the mesh.", "Tunnelling between branches is in the conductivity, and is left out of the shares of the heat and of the medians.", "An element's sites are numbered in the order in which the structure lists them.", "Wavevectors q are in the reciprocal axes of the conventional cell.", "The remaining notes are on the crystal's structure and ground state.", "r²SCAN binds monovalent Cu in oxides too weakly against divalent Cu and the metal, by about 0.1 eV for each Cu atom in our test against measurement. So it makes Cu₂O unstable against CuO and Cu, though the real one is stable.", "r²SCAN+rVV10 puts Cu's and Ag's filled d levels too high, so such a compound's gap is typically 0.6 to 1.1 eV too narrow, and can close."], "structure": {"cell": {"a": 6.924, "b": 4.188, "c": 8.777, "beta": 108.09}, "sites": [["Ba", "2e", 0.2025, 0.25, 0.3844], ["Ba", "2e", 0.2222, 0.25, 0.9682], ["Cu", "2e", 0.5271, 0.25, 0.7507], ["As", "2e", 0.6591, 0.25, 0.2978], ["O", "2e", 0.8324, 0.25, 0.8355]], "relaxed_in": "r²SCAN+rVV10", "starting_structure": "a calculated one from the Alexandria database"}, "values": {"conductivity_W_per_m_K": 2.3, "conductivity_by_axis_W_per_m_K": {"a": 2.0, "b": 2.9, "c": 2.1}, "principal_conductivities_W_per_m_K": [1.9, 2.2, 2.9], "isotopically_pure_conductivity_W_per_m_K": 2.4, "conductivity_in_100_nm_grains_W_per_m_K": 1.6, "conductivity_by_axis_within_one_100_nm_grain_W_per_m_K": {"a": 1.3, "b": 2.2, "c": 1.4}, "frequency_below_which_heat_is_carried_in_100_nm_grains_cm-1": {"50%": 50, "90%": 103}, "percent_of_heat_by_the_lowest_three_branches_in_100_nm_grains": 63, "lattice_thermal_diffusivity_mm2_per_s": 1.4, "isochoric_heat_capacity_MJ_per_m3_K": 1.63, "heat_carriers": {"median_free_path_nm": 27, "median_speed_km_per_s": 2.0, "median_lifetime_ps": 11, "percent_of_heat_capacity_that_carries_half_the_heat": 0.92}, "frequency_below_which_heat_is_carried_cm-1": {"50%": 39, "90%": 91}, "percent_of_heat_by_frequency_cm-1": {"0 to 20": 18, "20 to 40": 33, "40 to 60": 21, "60 to 80": 12, "80 to 100": 8, "100 to 120": 3, "over 120": 5}, "percent_of_heat_by_branch": {"1": 26, "2": 24, "3": 24, "4": 3, "5": 3, "6": 3, "7 to 30": 17}, "modes_that_carry_the_most_heat": [{"branch": 3, "at": "q = (0, 1/15, 0)", "equivalent_wavevectors": 2, "frequency_cm-1": 24, "speed_km_per_s": 4.5, "lifetime_ps": 42, "percent_of_heat": 2.4}, {"branch": 1, "at": "q = (0, 1/15, 0)", "equivalent_wavevectors": 2, "frequency_cm-1": 11, "speed_km_per_s": 2.2, "lifetime_ps": 180, "percent_of_heat": 2.4}, {"branch": 3, "at": "q = (1/9, 0, 0)", "equivalent_wavevectors": 2, "frequency_cm-1": 21, "speed_km_per_s": 3.7, "lifetime_ps": 57, "percent_of_heat": 2.4}, {"branch": 3, "at": "q = (1/9, 0, −1/7)", "equivalent_wavevectors": 2, "frequency_cm-1": 25, "speed_km_per_s": 3.7, "lifetime_ps": 55, "percent_of_heat": 2.3}, {"branch": 3, "at": "q = (0, 0, 1/7)", "equivalent_wavevectors": 2, "frequency_cm-1": 22, "speed_km_per_s": 3.8, "lifetime_ps": 52, "percent_of_heat": 2.2}, {"branch": 2, "at": "q = (0, 1/15, 1/7)", "equivalent_wavevectors": 4, "frequency_cm-1": 18, "speed_km_per_s": 2.3, "lifetime_ps": 81, "percent_of_heat": 2.1}, {"branch": 1, "at": "q = (1/9, 0, 0)", "equivalent_wavevectors": 2, "frequency_cm-1": 12, "speed_km_per_s": 2.0, "lifetime_ps": 160, "percent_of_heat": 1.9}, {"branch": 2, "at": "q = (1/9, 0, 0)", "equivalent_wavevectors": 2, "frequency_cm-1": 12, "speed_km_per_s": 2.2, "lifetime_ps": 140, "percent_of_heat": 1.9}], "heat_capacity_weighted_anharmonic_linewidth_percent_of_frequency": 3.2, "cubic_forces_at_classical_thermal_displacements_percent_of_harmonic": 22, "four_phonon_percent_of_heat_carrying_phonons_scattering": 7, "tunnelling_percent_of_conductivity": 6}, "ground_state": {"method": "r²SCAN+rVV10", "program": "dft", "energy_above_hull_meV_per_atom": 62, "magnetic_order": "none"}, "notes_on_the_results": {"notes": ["The direction of the lowest principal value lies 23° from a.", "The conductivity would be 9% higher without four-phonon scattering, and unchanged in the relaxation-time approximation.", "Our own correction for the longest sound waves, which phono3py's mesh samples poorly, gives 12% of the conductivity.", "The grains' walls are taken to scatter every phonon. The conductivity in grains includes 0.14 W/(m K) of tunnelling, which was calculated again with the walls' scattering added to the modes' widths. The values by axis within one grain include tunnelling.", "Tunnelling isn't calculated again for the mean values without four-phonon scattering and with one isotope of each element, but is held at 0.14 W/(m K).", "By the fitted force constants, the lowest optical mode at Γ is 64 cm⁻¹, moving the atoms mostly along b, with 100% of its kinetic energy on Ba (50% on Ba2 and 50% on Ba1); and the lowest mode of the waves that double the cell, at q = (0, 0, 1/2), is 37 cm⁻¹, moving the atoms mostly along a, with 62% of its kinetic energy on Ba (49% on Ba2 and 12% on Ba1), 17% on As and 17% on Cu. Under 40 cm⁻¹ the fit can be off by tens of cm⁻¹, and can hide a weak instability. A mode can be low because its atoms are heavy, so these shares needn't show which atom is held most loosely.", "A separate calculation of its harmonic spectrum, by frozen waves, found no imaginary mode at its own wavevectors."]}, "run_times": {"this_property": ["Drawing of randomly displaced supercells: 2 s on 4 vCPUs (Intel Xeon).", "r²SCAN+rVV10 single point, 114 runs: from 7 s (40 atoms, 8 k-points) to 28 s (50 atoms, 2×2×2 k-mesh) on 16 vCPUs, summing to 28 min.", "r²SCAN+rVV10 single point, 32 runs (30 atoms): from 19 s (8 k-points) to 32 s (2×2×2 k-mesh) on 4 vCPUs, summing to 14 min.", "r²SCAN DFPT permittivity and Born charges with their ground state (10 atoms, 144 k-points, further k-points of its own for the field's response): 68 s on 16 vCPUs (AMD EPYC).", "phono3py and FourPhonon, phonon Boltzmann transport with three-phonon scattering and randomly sampled four-phonon processes, after a fit of force constants to given forces (10 atoms, 945 three-phonon q-points): 5.0 min on 16 vCPUs (AMD EPYC).", "Together these used 10 vCPU-hours."]}}